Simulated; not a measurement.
{"formula": "K3AuO3", "space_group": "P2_1/c", "property": "Mössbauer parameters", "of": {"nucleus": "197Au"}, "method": {"name": "r²SCAN", "program": "dft", "known_error": "Those of linear gold(I) were 11 to 38% too small, and those of square-planar gold(III) up to 1.9 mm/s off, most of all where the measured one is near zero."}, "notes": ["Spin–orbit coupling is left out, which can move the gradients at and beside Au. In our tests it moved some heavy elements' by next to nothing, and Bi's in Bi₂Se₃ by over half.", "The remaining notes are on the crystal's structure and ground state.", "In our tests on compounds of Rh, Ir, Pd, Pt or Au with oxygen or a halogen, the gap in r²SCAN was typically 30 to 50% narrower than HSE06's, which may itself be too wide."], "values": {"sites": {"Au": {"isomer_shift_mm_per_s": null, "quadrupole_splitting_mm_per_s": 2.39, "Vzz_1e21_V_per_m2": 22.1, "asymmetry": 0.36, "Vzz_axis": "at 88° to its shortest bond (to O)"}}}, "structure": {"cell": {"a": 6.276, "b": 12.209, "c": 6.722, "beta": 92.48}, "sites": [["K", "4e", 0.0376, 0.2201, 0.4925], ["K", "4e", 0.1728, 0.0176, 0.1619], ["K", "4e", 0.4421, 0.7081, 0.6542], ["Au", "4e", 0.3306, 0.5088, 0.1638], ["O", "4e", 0.1692, 0.1057, 0.8045], ["O", "4e", 0.2037, 0.6297, 0.3219], ["O", "4e", 0.4672, 0.1084, 0.4914]], "relaxed_in": "r²SCAN", "starting_structure": "a guess, made by putting other elements into another crystal's structure, and relaxing or resizing it with learned potentials"}, "ground_state": {"method": "r²SCAN", "program": "dft", "energy_above_hull_meV_per_atom": 0, "magnetic_order": "none"}, "notes_on_the_results": {"notes": ["The parameters are for atoms at rest. Velocities are for the γ ray of 77.3 keV. The splitting has the sign of eQVzz, for the ground level's tabulated quadrupole moment Q of +547 mb (Stone, IAEA, INDC(NDS)-0833, 2021).", "At Au the isomer shift comes out as +2.33 mm/s.", "By Löwdin's projections in the DFT code, Au's d orbitals hold 9.04 electrons, and dxy + dx²−y² − (dxz + dyz)/2 − dz² is −0.62, with z along the axis of Vzz. These counts move charge from anions to cations, so they compare only between sites with like neighbours, and to about 0.03 electron. A positive imbalance makes Vzz more positive, but uneven p orbitals, which aren't counted, often outweigh it.", "The isomer shift is against a source in Pt, from the density at the nucleus by a straight line that is fitted to the measured shifts of 12 sites. It misses those by nearly a fifth of their range, so the shift isn't given as a value."]}, "run_times": {"this_property": ["r²SCAN single point with electric field gradients (28 atoms, 72 k-points): 1.8 min on 4 vCPUs (Intel Xeon).", "r²SCAN single point (28 atoms, 72 k-points): 28 s on 16 vCPUs (Intel Xeon).", "Together these used 15 vCPU-minutes."]}}